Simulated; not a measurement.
{"formula": "Ca4Al6O12S", "space_group": "I-43m", "property": "phonon spectrum", "method": {"name": "harmonic phonons by finite displacements in r²SCAN", "program": "The DFT code for the forces and phonopy 4.13 for the interpolation, with our own scripts for the force constants and sums", "known_error": "In our tests of r²SCAN on insulators without moments, the highest optical frequency at Γ, without any longitudinal shift, was typically 1.3% from the measured one (91 crystals) and the entropy at 298 K 1.2% (62), with nine in ten within about 6 and 4%, but one soft polar mode was 30% too low."}, "notes": ["The force constants are from frozen waves at 3 distinct wavevectors, on a superlattice that is at least 15 Å across.", "The LO–TO splitting is from Born charges and ε∞ found by perturbation theory with r²SCAN.", "The optical frequencies at Γ are without the shift of the longitudinal modes.", "The sums over the modes are given whether or not the crystal survives to each temperature, and leave out anharmonicity and thermal expansion.", "An instability between the calculated wavevectors could be missed, as could a weak one to a uniform strain.", "The Debye temperature is that of a Debye spectrum with the same mean frequency, and can lie far from the usual one, which rests on the sound waves.", "The dispersion's lines are in the reciprocal axes of the conventional cell, and run from Γ up to the wave that doubles the primitive cell. A point with * is interpolated, which is least sure for the lowest branches, and can make a real mode imaginary. At ζ = 0 the longitudinal modes have their shift for that direction.", "The remaining notes are on the crystal's structure and ground state.", "The gap in r²SCAN is typically 20 to 30% too narrow, by our tests."], "structure": {"cell": {"a": 9.023}, "sites": [["Ca", "8c", 0.1777, 0.1777, 0.1777], ["Al", "12d", 0.25, 0.5, 0], ["O", "24g", 0.1461, 0.1461, 0.4253], ["S", "2a", 0, 0, 0]], "relaxed_in": "r²SCAN", "starting_structure": "a calculated one from the Materials Project"}, "values": {"has_imaginary_modes": false, "highest_frequency_cm-1": 915, "optical_frequencies_at_gamma_cm-1": [64, 64, 64, 94, 94, 94, 154, 154, 154, 178, 186, 190, 190, 194, 194, 194, 225, 225, 225, 246, 246, 246, 269, 269, 278, 286, 286, 286, 313, 313, 313, 403, 403, 403, 415, 415, 415, 436, 436, 436, 477, 477, 517, 550, 550, 550, 564, 564, 660, 660, 660, 702, 702, 702, 803, 831, 831, 831, 850, 850, 850, 874, 874, 894, 894, 894], "highest_longitudinal_frequency_at_gamma_cm-1": 910, "frequencies_at_zone_boundary_cm-1": {"N": [56, 61, 74, 80, 87, 114, 122, 124, 125, 141, 149, 152, 164, 166, 172, 174, 184, 184, 206, 207, 230, 236, 244, 248, 276, 277, 279, 280, 285, 286, 294, 316, 333, 346, 352, 360, 390, 396, 409, 417, 440, 443, 449, 480, 493, 519, 531, 545, 578, 597, 615, 637, 652, 654, 669, 709, 731, 816, 820, 829, 849, 850, 852, 862, 876, 893, 896, 900, 915], "H": [85, 85, 85, 120, 120, 122, 122, 122, 127, 127, 127, 152, 152, 152, 187, 187, 187, 214, 214, 214, 229, 244, 244, 244, 258, 258, 274, 274, 274, 325, 325, 325, 346, 346, 346, 353, 357, 357, 413, 413, 413, 444, 444, 444, 513, 519, 519, 607, 607, 607, 627, 627, 627, 655, 692, 692, 692, 828, 828, 828, 842, 850, 850, 850, 887, 887, 908, 908, 908]}, "dispersion_cm-1": {"(ζ, 0, 0)": {"ζ = 0": [0, 0, 0, 64, 64, 64, 94, 94, 110, 154, 154, 155, 178, 186, 190, 190, 194, 194, 194, 225, 225, 227, 246, 246, 269, 269, 270, 278, 286, 286, 286, 313, 313, 313, 403, 403, 403, 415, 415, 436, 436, 436, 458, 477, 477, 517, 550, 550, 550, 564, 564, 660, 660, 672, 702, 702, 717, 803, 831, 831, 850, 850, 850, 874, 874, 894, 894, 894, 910], "ζ = 1/2*": [64, 64, 83, 91, 93, 93, 114, 123, 123, 135, 143, 143, 151, 172, 178, 186, 186, 203, 215, 221, 221, 236, 243, 244, 244, 270, 281, 281, 282, 297, 310, 324, 324, 329, 365, 365, 395, 403, 419, 419, 427, 442, 442, 455, 502, 519, 524, 576, 576, 586, 605, 643, 643, 662, 700, 700, 709, 813, 829, 829, 850, 850, 850, 856, 878, 896, 901, 901, 910], "ζ = 1": [85, 85, 85, 120, 120, 122, 122, 122, 127, 127, 127, 152, 152, 152, 187, 187, 187, 214, 214, 214, 229, 244, 244, 244, 258, 258, 274, 274, 274, 325, 325, 325, 346, 346, 346, 353, 357, 357, 413, 413, 413, 444, 444, 444, 513, 519, 519, 607, 607, 607, 627, 627, 627, 655, 692, 692, 692, 828, 828, 828, 842, 850, 850, 850, 887, 887, 908, 908, 908]}, "(ζ, ζ, 0)": {"ζ = 0": [0, 0, 0, 64, 64, 64, 94, 94, 110, 154, 154, 155, 178, 186, 190, 190, 194, 194, 194, 225, 225, 227, 246, 246, 269, 269, 270, 278, 286, 286, 286, 313, 313, 313, 403, 403, 403, 415, 415, 436, 436, 436, 458, 477, 477, 517, 550, 550, 550, 564, 564, 660, 660, 672, 702, 702, 717, 803, 831, 831, 850, 850, 850, 874, 874, 894, 894, 894, 910], "ζ = 1/4*": [40, 49, 68, 72, 82, 94, 105, 112, 114, 130, 145, 147, 159, 175, 178, 190, 191, 202, 214, 220, 230, 234, 244, 244, 251, 273, 280, 281, 285, 286, 289, 317, 321, 324, 378, 385, 397, 404, 416, 425, 440, 443, 449, 479, 486, 519, 535, 546, 563, 581, 591, 651, 655, 663, 688, 705, 725, 808, 827, 830, 849, 850, 851, 867, 875, 894, 897, 898, 911], "ζ = 1/2": [56, 61, 74, 80, 87, 114, 122, 124, 125, 141, 149, 152, 164, 166, 172, 174, 184, 184, 206, 207, 230, 236, 244, 248, 276, 277, 279, 280, 285, 286, 294, 316, 333, 346, 352, 360, 390, 396, 409, 417, 440, 443, 449, 480, 493, 519, 531, 545, 578, 597, 615, 637, 652, 654, 669, 709, 731, 816, 820, 829, 849, 850, 852, 862, 876, 893, 896, 900, 915]}, "(ζ, ζ, ζ)": {"ζ = 0": [0, 0, 0, 64, 64, 64, 94, 94, 110, 154, 154, 155, 178, 186, 190, 190, 194, 194, 194, 225, 225, 227, 246, 246, 269, 269, 270, 278, 286, 286, 286, 313, 313, 313, 403, 403, 403, 415, 415, 436, 436, 436, 458, 477, 477, 517, 550, 550, 550, 564, 564, 660, 660, 672, 702, 702, 717, 803, 831, 831, 850, 850, 850, 874, 874, 894, 894, 894, 910], "ζ = 1/2*": [61, 61, 92, 92, 92, 101, 101, 101, 145, 145, 145, 145, 145, 173, 173, 173, 179, 209, 215, 215, 215, 240, 240, 240, 275, 275, 275, 285, 285, 291, 310, 310, 310, 361, 361, 361, 392, 392, 392, 405, 444, 444, 482, 482, 482, 528, 528, 528, 597, 597, 597, 655, 655, 655, 668, 668, 761, 819, 819, 819, 847, 853, 853, 875, 875, 875, 904, 904, 904], "ζ = 1": [85, 85, 85, 120, 120, 122, 122, 122, 127, 127, 127, 152, 152, 152, 187, 187, 187, 214, 214, 214, 229, 244, 244, 244, 258, 258, 274, 274, 274, 325, 325, 325, 346, 346, 346, 353, 357, 357, 413, 413, 413, 444, 444, 444, 513, 519, 519, 607, 607, 607, 627, 627, 627, 655, 692, 692, 692, 828, 828, 828, 842, 850, 850, 850, 887, 887, 908, 908, 908]}}, "density_of_states": {"bin_width_cm-1": 50, "percent_of_modes": [0, 7, 9, 9, 10, 9, 6, 5, 7, 3, 4, 4, 3, 5, 2, 0, 6, 8, 3]}, "mean_frequency_cm-1": 422, "mean_frequency_by_element_cm-1": {"Ca": 207, "Al": 492, "O": 477, "S": 194}, "debye_temperature_of_the_mean_frequency_K": 809, "widest_gap_cm-1": 42, "branch_groups": [{"branches": 57, "range_cm-1": [0, 761], "kinetic_energy_percent": {"O": 47, "Al": 27, "Ca": 21}}, {"branches": 3, "range_cm-1": [803, 831], "kinetic_energy_percent": {"O": 73, "Al": 27}}, {"branches": 9, "range_cm-1": [842, 915], "kinetic_energy_percent": {"O": 77, "Al": 23}}], "zero_point_energy_meV_per_atom": 78.4, "vibrational_free_energy_meV_per_atom": {"50 K": 78, "100 K": 77, "200 K": 68, "298 K": 53, "600 K": -27, "1000 K": -186}, "vibrational_entropy_J_per_K_mol_atoms": {"50 K": 1.3, "100 K": 4.6, "200 K": 11.7, "298 K": 17.9, "600 K": 32.1, "1000 K": 43.9}, "isochoric_heat_capacity_J_per_K_mol_atoms": {"50 K": 2.7, "100 K": 7.2, "200 K": 13.6, "298 K": 17.5, "600 K": 22.4, "1000 K": 23.9}, "isochoric_specific_heat_at_298_K_J_per_g_K": 0.738, "mean_on_site_force_constant_N_per_m": {"Ca": 128, "Al": 480, "O": 286, "S": 81}, "rms_displacement_along_one_axis_at_298_K_Å": {"Ca": 0.104, "Al": 0.081, "O": 0.107, "S": 0.11}, "rms_displacement_along_one_axis_at_0_K_Å": {"Ca": 0.052, "Al": 0.045, "O": 0.061, "S": 0.057}}, "ground_state": {"method": "r²SCAN", "program": "dft", "energy_above_hull_meV_per_atom": 11, "magnetic_order": "none"}, "notes_on_the_results": {"notes": ["The zone's boundary is listed only where a wave doubles the cell. The softest mode there has 36% of its kinetic energy on O, 31% on Ca, 17% on Al and 16% on S. S moves furthest."]}, "run_times": {"this_property": ["r²SCAN single point, 9 runs (23 atoms, 32 k-points): 16 to 28 s each on 4 vCPUs (AMD EPYC), summing to 3.4 min.", "r²SCAN single point, 24 runs (46 atoms, 16 k-points): 13 to 24 s each on 16 vCPUs, summing to 6.5 min.", "r²SCAN DFPT permittivity and Born charges with their ground state (23 atoms, 3×3×3 k-mesh, further k-points of its own for the field's response): 15 s on 16 vCPUs (AMD EPYC).", "phonopy, phonon spectrum and thermal properties from given force constants (23 atoms): 4 s on 4 vCPUs (Intel Xeon).", "phonopy, phonon density of states from given force constants (23 atoms): 2 s on 4 vCPUs (Intel Xeon).", "phonopy, phonon dispersion from given force constants (23 atoms): 2 s on 4 vCPUs (Intel Xeon).", "Together these used 2.0 vCPU-hours."]}}